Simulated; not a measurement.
{"formula": "La3Ni9Si2", "space_group": "Immm", "property": "electric field gradients and quadrupole couplings", "method": {"name": "r²SCAN", "program": "our DFT code", "known_error": "In our tests on 74 crystals, 83 quadrupole couplings of various elements lay typically 10% from the measured ones, and within 25% four times in five, though small ones can be far off."}, "notes": ["The gradients are for atoms at rest. Vzz is the tensor's principal value of largest size. A coupling is the size of eQVzz/h, for the isotope's tabulated quadrupole moment Q (Stone, IAEA, INDC(NDS)-0833, 2021). A site's number counts its element's sites in the structure's order."], "caution": "Some of these results are doubtful; see the notes after them.", "values": {"sites": {"La1": {"Vzz_1e21_V_per_m2": -20.0, "asymmetry": 0.09, "Vzz_axis": "along b", "isotope": "139La", "quadrupole_coupling_size_MHz": 99.8, "highest_NQR_line_MHz": 21.4}, "La2": {"Vzz_1e21_V_per_m2": -15.9, "asymmetry": 0.11, "Vzz_axis": "along b (towards a neighbouring Ni)", "isotope": "139La", "quadrupole_coupling_size_MHz": 79.4, "highest_NQR_line_MHz": 17.0}, "Ni1": {"Vzz_1e21_V_per_m2": -5.04, "asymmetry": 0.14, "isotope": "61Ni", "quadrupole_coupling_size_MHz": 19.8, "highest_NQR_line_MHz": 9.91}, "Ni2": {"Vzz_1e21_V_per_m2": 3.04, "asymmetry": 0.42, "isotope": "61Ni", "quadrupole_coupling_size_MHz": 11.9, "highest_NQR_line_MHz": 6.12}, "Ni3": {"Vzz_1e21_V_per_m2": 3.44, "asymmetry": 0.1, "isotope": "61Ni", "quadrupole_coupling_size_MHz": 13.5, "highest_NQR_line_MHz": 6.75}, "Si": {"Vzz_1e21_V_per_m2": 4.31, "asymmetry": 0.0}}}, "structure": {"cell": {"a": 3.905, "b": 9.665, "c": 11.907}, "sites": [["La", "2a", 0, 0, 0], ["La", "4i", 0, 0, 0.3056], ["Ni", "2d", 0.5, 0, 0.5], ["Ni", "8l", 0, 0.2817, 0.1031], ["Ni", "8l", 0, 0.3004, 0.3065], ["Si", "4h", 0, 0.2297, 0.5]], "relaxed_in": "r²SCAN", "starting_structure": "a calculated one from the Alexandria database"}, "ground_state": {"method": "r²SCAN", "program": "our DFT code", "energy_above_hull_meV_per_atom": 94, "magnetic_order": "none"}, "notes_on_the_results": {"notes": ["The gradient at Ni1, Ni2 and Ni3 is less sure than the known error says. In our repeats of gradients over 0.3 × 10²¹ V/m² that passed our other checks, our DFT code's and VASP's sizes differed by over a quarter at 17 of 48 sites of Ni and 12 of 44 of Ir, against 4% of all others.", "At Ni1, Ni2, Ni3 and Si, a coarser mesh of k-points may change the gradient by up to a quarter, or by 0.04 × 10²¹ V/m² where it is small."]}, "run_times": {"this_property": ["Our DFT code, r²SCAN single point with electric field gradients, 2 runs (14 atoms): 26 s (375 k-points) and 40 s (864 k-points) on 16 vCPUs (Intel Xeon)."]}}